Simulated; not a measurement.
{"formula": "AgCuAl2O4", "space_group": "P-6m2", "property": "Raman spectrum", "method": {"name": "harmonic modes at Γ, from force constants, Born charges and Raman tensors by perturbation theory in r²SCAN, with Placzek's formula for a powder's areas at 532 nm and 300 K, off resonance", "program": "The DFT code, with our own scripts for the modes, their symmetries and their areas", "known_error": "In our tests on 40 insulators, half of 110 measured Raman lines were met within 1.4%, and nine in ten within 7%; the line of largest area was the one that is measured strongest in 8 of 10 crystals (whose spectra we took from memory), and no efficiency was set against a measured one."}, "notes": ["Strongest means of largest area. Widths aren't calculated, and a narrow line may stand taller.", "Only a few kinds of bond are examined in naming a mode's motion, so it may also stretch others.", "The remaining notes are on the crystal's structure and ground state.", "r²SCAN binds monovalent Cu in oxides too weakly against divalent Cu and the metal, by about 0.1 eV for each Cu atom in our test against measurement. So it makes Cu₂O unstable against CuO and Cu, though the real one is stable.", "r²SCAN puts Cu's and Ag's filled d levels too high, so such a compound's gap is typically 0.8 to 1.5 eV too narrow, and can close."], "caution": "Some of these results are doubtful; see the notes after them.", "values": {"lines_allowed_by_symmetry": 10, "strongest_line_cm-1": 738, "strongest_line_percent_of_area": 50, "strongest_line_efficiency_1e-9_per_cm_per_sr": 460, "total_efficiency_1e-9_per_cm_per_sr": 920, "lines": [{"frequency_cm-1": 64, "symmetry": "E″", "area_percent_of_strongest": 5, "kinetic_energy_and_motion": "O 53%, Al 47%"}, {"frequency_cm-1": 69, "symmetry": "E′", "area_percent_of_strongest": "<1", "kinetic_energy_and_motion": "Ag 61%, Cu 23%"}, {"frequency_cm-1": 140, "symmetry": "E′", "area_percent_of_strongest": "<1", "kinetic_energy_and_motion": "Cu 54%, Al 24%, O 20%"}, {"frequency_cm-1": 317, "symmetry": "A1′", "area_percent_of_strongest": 16, "kinetic_energy_and_motion": "Al 58%, O 42%"}, {"frequency_cm-1": 420, "symmetry": "E″", "area_percent_of_strongest": "<1", "kinetic_energy_and_motion": "O 100%; stretches Al–O"}, {"frequency_cm-1": 432, "symmetry": "E′", "area_percent_of_strongest": 4, "kinetic_energy_and_motion": "O 99%; stretches Al–O"}, {"frequency_cm-1": 487, "symmetry": "E″", "area_percent_of_strongest": "<1", "kinetic_energy_and_motion": "Al 53%, O 47%; stretches Al–O"}, {"frequency_cm-1": 493, "symmetry": "E′", "area_percent_of_strongest": "<1", "kinetic_energy_and_motion": "O 50%, Al 50%; stretches Al–O"}, {"frequency_cm-1": 738, "symmetry": "A1′", "area_percent_of_strongest": 100, "kinetic_energy_and_motion": "O 97%"}, {"frequency_cm-1": 835, "symmetry": "A1′", "area_percent_of_strongest": 75, "kinetic_energy_and_motion": "O 62%, Al 38%; stretches Al–O"}], "optical_modes_by_where_symmetry_allows_them": {"Raman": "3A1′ + 3E″", "infrared": "4A2″", "Raman and infrared": "4E′"}, "mean_electronic_permittivity": 5.3}, "structure": {"cell": {"a": 2.864, "c": 11.775}, "sites": [["Ag", "1a", 0, 0, 0], ["Cu", "1d", "1/3", "2/3", 0.5], ["Al", "2i", "2/3", "1/3", 0.2606], ["O", "2g", 0, 0, 0.1794], ["O", "2h", "1/3", "2/3", 0.3421]], "relaxed_in": "r²SCAN", "starting_structure": "a calculated one from the Open Quantum Materials Database"}, "ground_state": {"method": "r²SCAN", "program": "dft", "energy_above_hull_meV_per_atom": 27, "magnetic_order": "none"}, "notes_on_the_results": {"notes": ["The line at 835 cm⁻¹ is 75% as strong as the strongest, so the calculation's error could make them change places.", "In the vibration at 738 cm⁻¹, with the largest move of an atom taken as 0.1 Å, the first-order changes of length include +0.07 Å for Cu–O (1.86 Å long), −0.06 to −0.03 Å for Al–O (1.91 Å long) and +0.10 Å for Ag–O (2.11 Å long).", "For the three strongest lines, the sites with at least 15% of the kinetic energy are: O1 (62%) and O2 (34%) in the A1′ line at 738 cm⁻¹; O2 (48%) and Al (38%) in the A1′ line at 835 cm⁻¹; Al (58%), O1 (24%) and O2 (18%) in the A1′ line at 317 cm⁻¹. An element's sites are numbered in the structure's order.", "With a least direct gap of only 2.26 eV in r²SCAN, the Raman strengths are rough, and in our test a gap of 1.2 eV gave ZnO the wrong strongest line. They grow fast as a gap narrows, so any error in the gap shows in them, and a laser of 2.33 eV that is near the real gap, or above it, gives other strengths, by resonance.", "Polar modes are given at their transverse frequencies, with only the Raman area that is scattered within about 15 cm⁻¹ of those. Their longitudinal and oblique waves scatter at other frequencies, up to 855 cm⁻¹, and are left out of the lines, the total and the shares.", "A separate calculation of its harmonic spectrum, by frozen waves, found no imaginary mode at its own wavevectors."]}, "run_times": {"this_property": ["r²SCAN DFPT Γ-point phonons, permittivity and Born charges with their ground state (8 atoms, 300 k-points, further k-points of its own for the field's response): 18 s on 16 vCPUs (AMD EPYC).", "r²SCAN DFPT Raman tensors and χ⁽²⁾ with their ground state (8 atoms, 128 k-points, 300-point k-mesh for the density and further k-points of its own for the field's response): 39 s on 16 vCPUs (AMD EPYC).", "Together these used 15 vCPU-minutes."]}}